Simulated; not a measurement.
{"subject": "Segregation of O as an interstitial to the metastable form of the Σ5 (310)[001] symmetric tilt boundary of CuAl2 (θ phase)", "series": ["Guests as interstitials at the metastable form of the Σ5 (310)[001] symmetric tilt boundary of CuAl2 (θ phase), in which the guest changes", "O as an interstitial at the grain boundaries of CuAl2 (θ phase), in which the boundary changes"], "method": "Plane-wave PAW r²SCAN, at a cutoff of 540 eV, with no spin–orbit coupling, zero-point energy or entropy. The periodic cell has 168 sites and one guest for every 0.91 nm² of the boundary, 9.6 Å from its images. Its size is fixed, and its second boundary, whose atoms are held, is 13.4 Å away. The learned potential PET-MAD proposed forms at the boundary from 66 starts. r²SCAN relaxed 7 of those forms, mostly the likeliest to be lowest. The perfect crystal, in a cell of 96 sites, was searched likewise. The potential also started the guest on the host's sites, with that atom pushed into a hole or onto the face, and in further holes. Forms that DFT found lower from those are included. Throughout, the perfect crystal included, the guest is an added atom. It may prefer another sort of site, which isn't compared here. A guest beside a vacancy wasn't tried, and a large one may lie lower there. Relaxations ran to 0.015 eV/Å, looser than the program's default, on 4 k-points with a Gaussian smearing of 0.25 eV. Each energy is a single point on 23 k-points, at a smearing of 0.15 eV, with a search for lower electronic states, extrapolated to no smearing. In those the program solves a few k-points and interpolates to the rest, which isn't its default, and the search's trials take a coarser mesh. The other cells' meshes are about as dense. The other methods are such single points on r²SCAN's lowest structures, scaled to their own volume of CuAl2: PBEsol (510 eV, lengths × 1.0011) and RPBE (510 eV, lengths × 1.0199). Neighbours are an element's atoms up to 1.25 times as far as its nearest. A Bader charge is left out where the program warned that the basins are ill-defined. A segregation energy is a form's energy less that of the guest's lowest form in the perfect crystal, so a negative one means that the boundary binds it. Whether the guest would dissolve or precipitate isn't tested.", "known_errors": "In our tests on 6 cases in conducting compounds, twice the area moved the lowest segregation energy by 0.03 eV on average (3% of the mean size, and at most 0.05 eV), and the change in the work of separation by 0.02 eV on average (2% of the mean size, and at most 0.03 eV). Harder searches on other potentials found a form over 0.05 eV lower, in the bulk or at the boundary, in 1 of 20 random cases, and on the faces in 1 of 20. The wider cells were of NiAl, RuAl and TiN, the searches were in those, ZrN and TaN, and neither had a silicide or an antisite. An added guest in a conducting compound has many forms. ", "lab_check": "Too few measurements could be compared to pass or fail our segregation energies in conducting compounds. Against the only one, a loosely measured free energy in NiAl, r²SCAN bound the guest too strongly, by 438% of the measured size.", "clean_boundary": {"method": "r²SCAN", "crystal": "θ phase", "sigma": 5, "disorientation_deg": 36.87, "energy_J_m2": 0.562, "excess_volume_A": 0.13, "work_of_separation_J_m2": 2.14, "roomiest_hole_radius_A": 2.15, "roomiest_hole_radius_in_the_bulk_A": 1.85, "repeat_in_coincidence_cells": 1, "found_by": "A search of 3,098 trials on interatomic potentials, ranked by the learned PET-MAD, varied the grains' slide, the boundary's number of atoms and its repeat, at the crystal's composition. r²SCAN relaxed the lowest candidates, and this is the lowest of those that ended soundly, or the simplest that ties with it. "}, "doubts": ["Some of these results are doubtful; see the notes after them."], "in_the_perfect_crystal": [{"form": "interstitial", "r²SCAN": {"nearest_site_of_the_clean_cell_A": 1.81, "guest_to_neighbours_A": {"Al": [1.92, 1.92, 1.92, 1.92]}, "guest_Voronoi_volume_A3": 10.5, "largest_move_of_the_host_A": 0.2}}], "at_the_boundary": [{"form": "interstitial, on the plane", "such_places_per_nm2": 4.39, "r²SCAN": {"nearest_site_of_the_clean_cell_A": 1.74, "guest_to_neighbours_A": {"Al": [1.91, 1.93, 1.96, 1.96]}, "guest_Voronoi_volume_A3": 11.9, "largest_move_of_the_host_A": 0.25, "guest_Bader_charge_e": -1.9, "segregation_energy_eV": -0.35}}, {"form": "interstitial, 0.8 Å from the plane", "such_places_per_nm2": 4.39, "r²SCAN": {"nearest_site_of_the_clean_cell_A": 1.6, "guest_to_neighbours_A": {"Al": [1.87, 1.88, 2.01, 2.04]}, "guest_Voronoi_volume_A3": 11.7, "largest_move_of_the_host_A": 0.34, "segregation_energy_eV": -0.06}}, {"form": "interstitial, 3.6 Å from the plane", "such_places_per_nm2": 4.39, "r²SCAN": {"nearest_site_of_the_clean_cell_A": 1.72, "guest_to_neighbours_A": {"Al": [1.87, 1.9, 1.92, 1.97]}, "guest_Voronoi_volume_A3": 10.6, "largest_move_of_the_host_A": 0.34, "segregation_energy_eV": -0.02}}, {"form": "interstitial, 4.1 Å from the plane", "such_places_per_nm2": 4.39, "r²SCAN": {"nearest_site_of_the_clean_cell_A": 1.78, "guest_to_neighbours_A": {"Al": [1.91, 1.91, 1.91, 1.92]}, "guest_Voronoi_volume_A3": 10.5, "largest_move_of_the_host_A": 0.23, "segregation_energy_eV": 0.01}}, {"form": "interstitial, 2.2 Å from the plane", "such_places_per_nm2": 4.39, "r²SCAN": {"nearest_site_of_the_clean_cell_A": 1.67, "guest_to_neighbours_A": {"Al": [1.84, 1.92, 1.93, 1.94]}, "guest_Voronoi_volume_A3": 10.5, "largest_move_of_the_host_A": 0.64, "segregation_energy_eV": 0.25}}, {"form": "interstitial, 1.9 Å from the plane", "such_places_per_nm2": 4.39, "r²SCAN": {"nearest_site_of_the_clean_cell_A": 1.54, "guest_to_neighbours_A": {"Al": [1.79, 1.79, 1.85]}, "guest_Voronoi_volume_A3": 12.5, "largest_move_of_the_host_A": 0.47, "segregation_energy_eV": 0.32}}], "lowest_form": {"segregation_energy_eV": {"r²SCAN": -0.35, "PBEsol": -0.28, "RPBE": -0.29}, "agreement": "The methods agree on the sign. In r²SCAN, PBEsol and RPBE the boundary binds the guest. They span 0.07 eV, or 20% of the largest."}, "cohesion": {"method": "The cell is parted at the weakest cut that was found for the clean boundary (others may be as weak) by 13 Å of vacuum, with a dipole correction, and relaxed. The change in the work of separation is the guest's energy on the faces less that in its lowest form at the boundary (Rice and Wang's measure), so a positive one strengthens it and a negative one embrittles it. This is ideal brittle parting, with no plasticity, and it matters only as far as the guest gathers there. r²SCAN relaxed 7 of the potential's forms on the faces.", "lab_check": "Too few measurements could be compared to pass or fail our changes to cohesion in conducting compounds. r²SCAN had the right sign for 0 of 2 guests that mechanical tests find to strengthen NiAl's boundaries, or for 2 of 2 with the guest left where the cut finds it. No other compound was checked.", "with_the_guest_in_its_lowest_form_on_or_just_under_either_face": {"form": "added, 0.6 Å beyond the outermost plane of a face that ends in Al and Cu, with an atom or more of the host on another's site", "r²SCAN": {"site_without_the_guest": {"neighbours": "2 Cu at a mean 2.57 Å and 8 Al at a mean 2.92 Å"}, "guest_to_the_pushed_atom_A": 3.98, "guest_off_that_site_A": 1.79, "guest_to_neighbours_A": {"Al": [1.83, 1.84, 1.87]}, "largest_move_of_the_host_but_for_the_pushed_atom_A": 2.65, "change_in_work_function_eV": -0.16}}, "with_the_guest_left_where_that_cut_finds_it": {"form": "added, 0.6 Å beyond the outermost plane of a face that ends in Al and Cu", "r²SCAN": {"guest_to_neighbours_A": {"Al": [1.84, 1.86, 1.86]}, "largest_move_of_the_host_A": 0.52, "change_in_work_function_eV": 0.04, "segregation_energy_eV": -0.23}, "change_in_work_of_separation_eV_per_guest": {"r²SCAN": 0.12, "PBEsol": -0.11, "RPBE": -0.14}}}, "structure": {"about": "The lowest form at the boundary, relaxed in r²SCAN, in Å, from the guest outwards. The boundary is normal to z.", "cell": [[9.599, 0.0, 0.0], [-2.4, 9.489, 0.0], [0.0, 0.0, 26.826]], "atoms": "O 0.00 0.00 0.00; Al -1.23 0.22 -1.44; Al 1.16 1.47 -0.47; Al -1.18 0.44 1.50; Al 1.00 -1.54 0.70; Cu -0.06 2.70 1.42; Cu -0.06 -1.16 3.05; Al 1.16 -0.06 -3.16; Al 1.16 1.11 2.99; Cu -0.06 2.12 -2.68; Al -1.29 -2.84 1.52; Cu -0.05 -3.41 -0.78; Al -1.27 -2.08 -2.53; Cu -2.42 2.57 1.33; Al 3.52 0.35 -1.32; Cu 2.36 2.62 1.36; Al 3.54 0.38 1.37; Al -3.61 1.18 -0.40; Al -1.23 3.50 -0.97; Cu 2.32 -1.12 2.97; Al -3.64 -1.46 0.66; Cu -2.46 -1.14 3.00; Cu 2.30 -3.32 -0.77; Cu 2.34 2.14 -2.67; Cu -2.46 2.11 -2.66; Cu -2.49 -3.38 -0.77; Al 1.14 4.32 0.17; Al -1.29 0.62 -4.41; Al 1.15 -3.29 -3.06; Al 3.53 -2.71 1.43; Al 3.53 -1.97 -2.49; Al -3.67 -0.12 -3.01; Al -1.26 2.90 3.60; Al -3.67 1.08 2.94; Al 1.11 -4.52 1.28; Al -1.25 0.45 4.68; Cu -0.06 -1.66 -4.68; Al 1.14 -3.30 3.55; Al 3.51 3.64 -1.06; Al 1.12 4.45 -2.54; Al 1.16 4.36 2.91; Cu 2.34 -1.65 -4.66; Al 1.15 -0.86 5.32; Cu -2.47 -1.64 -4.66; Al -3.66 4.19 0.10; Al -1.26 -2.66 4.75; Al 1.14 2.43 -4.93; Cu -4.87 2.59 1.34; Al 3.57 0.62 -4.37; Cu 4.74 -1.14 3.00; Al 3.54 2.91 3.58; Al -3.68 -3.30 -3.06; Al -1.25 3.77 -4.26; Cu 4.76 -3.33 -0.78; Al 3.55 0.45 4.66; Cu -4.84 2.12 -2.62; Al -3.64 -4.54 1.28; Al 1.15 2.35 5.36; Al -3.65 -3.29 3.54; Al 1.14 0.01 -6.15; Al -3.63 4.43 -2.58; Al -3.64 4.25 2.90; Al -1.27 -3.86 -4.94; Al 3.54 -2.63 4.73; Al -3.66 -0.86 5.30; Al -3.66 2.42 -4.92; Al 3.55 3.78 -4.25; Cu 4.74 -1.64 -4.65; Cu -0.05 4.58 5.09; Al -3.65 2.33 5.33; Cu -0.04 0.77 6.94; Al -1.26 1.84 -6.77; Al -1.26 -1.41 -6.88; Al 1.14 -3.20 -6.29; Al -3.66 0.02 -6.14; Al 3.54 -3.86 -4.92; Cu 2.35 4.59 5.09; Cu -2.45 4.57 5.09; Cu 2.36 0.76 6.92; Cu -2.44 0.75 6.92; Al -1.23 -1.47 7.16; Al 1.16 -3.25 6.58; Al -1.25 2.99 6.70; Cu -0.06 4.06 -6.51; Al 3.55 1.83 -6.75; Al 3.54 -1.41 -6.87; Al -3.66 -3.20 -6.28; Cu 2.34 4.06 -6.51; Cu -2.46 4.06 -6.51; Al 3.57 -1.47 7.15; Al 3.56 2.99 6.68; Al -3.64 -3.25 6.57; Cu -0.05 0.25 -8.36; Cu -4.85 4.57 5.08; Cu -4.84 0.76 6.93; Al 1.15 2.50 -8.11; Al 1.17 -0.82 8.49; Cu 2.35 0.26 -8.36; Cu -2.45 0.26 -8.36; Al -1.24 -4.68 7.30; Al 1.17 2.40 8.51; Al 1.16 -2.01 -8.70; Al -1.25 -3.81 -8.13; Cu -4.86 4.06 -6.51; Al -3.65 2.50 -8.11; Al -3.64 -0.82 8.49; Cu -0.04 -3.03 8.79; Al -1.23 1.05 9.18; Al 3.56 -4.67 7.30; Al -3.63 2.40 8.51; Cu 2.37 -3.02 8.79; Cu -2.43 -3.03 8.79; Al -3.64 -2.02 -8.69; Al 3.56 -3.81 -8.13; Cu -4.85 0.25 -8.36; Al -1.25 4.38 -8.77; Al 3.57 1.05 9.18; Al -1.24 -1.37 -9.89; Al -1.23 4.21 9.07; Al -1.24 1.93 -9.85; Al 3.55 4.38 -8.77; Cu 4.76 -3.03 8.79; Al -1.23 -1.38 10.36; Al 3.56 -1.37 -9.88; Al 1.16 0.52 -10.54; Al 3.57 4.21 9.07; Al 3.56 1.93 -9.85; Al 1.17 0.38 10.84; Cu -0.03 -3.51 -10.44; Al 3.57 -1.38 10.36; Cu -0.02 2.70 10.77; Al -3.64 0.52 -10.53; Al 1.17 3.76 -10.52; Cu 2.37 -3.52 -10.43; Cu -2.43 -3.52 -10.43; Al 1.17 -2.67 10.95; Cu 2.37 2.70 10.77; Cu -2.43 2.70 10.77; Al -3.62 0.38 10.85; Al -1.23 -4.53 10.47; Al -3.63 3.76 -10.51; Al -3.63 -2.67 10.95; Al 3.57 -4.52 10.47; Cu 4.76 -3.51 -10.43; Cu -4.82 2.70 10.77; Al 1.17 -1.90 -11.98; Al -1.23 -0.13 -12.15; Cu -0.05 2.22 -12.07; Al -1.23 1.23 12.37; Cu 2.39 2.22 -12.07; Cu -2.41 2.22 -12.07; Al -3.63 -1.90 -11.98; Al 3.57 -0.13 -12.15; Cu -0.05 -1.29 12.63; Al -1.23 4.45 -12.04; Cu 2.40 -1.29 12.63; Cu -2.40 -1.29 12.63; Al 3.57 1.23 12.37; Al -1.23 4.50 12.08; Cu -4.85 2.22 -12.07; Al -1.23 -3.21 -12.80; Al 3.57 4.45 -12.04; Al 1.17 0.59 -13.30; Al 3.57 4.50 12.08; Cu 4.75 -1.29 12.63; Al 1.17 3.60 13.02; Al 3.57 -3.21 -12.80; Al -3.63 0.59 -13.30; Al -3.63 3.60 13.02"}, "notes_on_the_results": {"doubts": ["Some forms at the boundary were set aside, since their host stayed below the clean cell's energy without the guest. So that cell isn't its own lowest form."]}, "run_times": ["relaxations with the learned potential PET-MAD, which propose the guest's sites, 4 runs (96 to 168 atoms): 200 to 546 s each on 16 vCPUs (AMD EPYC, Intel Xeon).", "r²SCAN relaxation, 14 runs (96 to 169 atoms): 90 to 397 s each on 8 vCPUs (AMD EPYC, Intel Xeon).", "r²SCAN single point, with a search for lower electronic states, in the DFT code, 2 runs (96 to 97 atoms): 303 to 489 s each on 8 vCPUs (AMD EPYC).", "PBEsol stresses of the perfect crystal, for its lattice, in the DFT code (6 atoms): 51 s on 16 vCPUs (AMD EPYC).", "PBEsol single point, with a search for lower electronic states, in the DFT code, 2 runs (96 to 97 atoms): 140 to 204 s each on 8 vCPUs (AMD EPYC).", "RPBE stresses of the perfect crystal, for its lattice, in the DFT code (6 atoms): 49 s on 16 vCPUs (AMD EPYC).", "RPBE single point, with a search for lower electronic states, in the DFT code, 2 runs (96 to 97 atoms): 136 to 281 s each on 8 vCPUs (AMD EPYC).", "r²SCAN single point, with a search for lower electronic states, in the DFT code, 5 runs (168 to 169 atoms): 33 to 59 s each on one H200.", "r²SCAN single point, with a search for lower electronic states, in the DFT code, 4 runs (169 atoms): 741 to 874 s each on 16 vCPUs (AMD EPYC).", "PBEsol single point, with a search for lower electronic states, in the DFT code, 4 runs (168 to 169 atoms): 21 to 33 s each on one H200.", "RPBE single point, with a search for lower electronic states, in the DFT code, 4 runs (168 to 169 atoms): 23 to 37 s each on one H200.", "r²SCAN relaxation, 10 runs (168 to 169 atoms): 12 to 22 s each on one H200.", "r²SCAN relaxation (169 atoms): 225 s on 16 vCPUs (AMD EPYC).", "r²SCAN relaxation, 3 runs (168 to 169 atoms): 14 to 16 s each on one H100.", "r²SCAN single point, with a search for lower electronic states, in the DFT code (169 atoms): 58 s on one H100.", "PBEsol single point, with a search for lower electronic states, in the DFT code (169 atoms): 37 s on one H100.", "RPBE single point, with a search for lower electronic states, in the DFT code (169 atoms): 33 s on one H100."]}